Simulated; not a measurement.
{"formula": "Na2BaHfF8", "space_group": "P2/m", "property": "effective masses", "method": {"name": "r²SCAN without spin–orbit coupling or phonons, as the bare bands' conductivity masses, averaged over each edge's carriers at 300 K", "program": "The DFT code and BoltzTraP2 26.3.1", "known_error": "In our tests against HSE06 with spin–orbit coupling, r²SCAN's mean masses were 8% off for the electrons of 12 semiconductors and 13% off for the holes of nine, which were mostly too light."}, "notes": ["A carrier's mass is the harmonic mean over directions.", "The distance to the next band is the least at one k-point, among the states within 0.1 eV of the edge.", "Values are capped at 50 mₑ. A heavier mass is only rough, and the interpolation's noise can make it far too light.", "The remaining notes are on the crystal's structure and ground state.", "The gap of a halide in r²SCAN is typically 25 to 35% too narrow, by our tests."], "values": {"electron_mass_mₑ": 0.74, "electron_masses_by_direction_mₑ": {"at 3° from c": 0.65, "along b": 0.71, "at 3° from the normal to the bc plane": 0.89}, "electron_density_of_states_mass_mₑ": 0.72, "effective_density_of_conduction_states_at_300_K_per_cm3": 1.5e+19, "conduction_bottom_at": "Γ", "distance_to_the_next_conduction_band_eV": 0.44, "hole_mass_mₑ": 2.6, "hole_masses_by_direction_mₑ": {"at 11° from c": 0.94, "at 11° from the normal to the bc plane": 14, "along b": "over 50"}, "hole_density_of_states_mass_mₑ": 7.3, "effective_density_of_valence_states_at_300_K_per_cm3": 4.9e+20, "valence_top_at": "Γ", "distance_to_the_next_valence_band_eV": 0.57}, "structure": {"cell": {"a": 4.451, "b": 7.736, "c": 5.483, "beta": 90.38}, "sites": [["Na", "2i", 0, 0.2444, 0], ["Ba", "1g", 0.5, 0, 0.5], ["Hf", "1h", 0.5, 0.5, 0.5], ["F", "2m", 0.0285, 0, 0.7586], ["F", "2n", 0.1418, 0.5, 0.7198], ["F", "4o", 0.366, 0.3049, 0.2807]], "relaxed_in": "r²SCAN", "starting_structure": "a calculated one from the Alexandria database"}, "ground_state": {"method": "r²SCAN", "program": "dft", "energy_above_hull_meV_per_atom": 107, "magnetic_order": "none"}, "notes_on_the_results": {"notes": ["Holes, whose edge lies at Γ: 0.94 mₑ at 11° from c, 14.1 at 11° from the normal to the bc plane and 78000 along b, with a harmonic mean of 2.63. Their density-of-states mass, with all bands and valleys, is 7.30 mₑ. At the edge's own wavevector, the next band lies 0.71 eV lower. Among the states within 0.1 eV of the edge, that vertical distance falls to about 0.57 eV."]}, "run_times": {"this_property": ["r²SCAN single point with band energies, 5 runs (12 atoms, 48 k-points): from 8 s (bands at 90 k-points) to 10 s (bands at 320 k-points) on 16 vCPUs (Intel Xeon), summing to 44 s.", "r²SCAN single point with band energies (12 atoms, 48 k-points, bands at 1 k-point): 7 s on 4 vCPUs (Intel Xeon).", "BoltzTraP2, band interpolation and Boltzmann transport (12 atoms, 2 bands, 604 irreducible k-points): 5 s on 4 vCPUs (AMD EPYC).", "Together these used 13 vCPU-minutes."]}}